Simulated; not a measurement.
{"material": "amorphous SiO₂/largely crystalline HfO₂ with an oxide layer of 75% Li and 25% V", "family": "dipole layers between amorphous silica and largely crystalline hafnia", "design": {"dopant": "V", "codopant": "Li", "share": 75}, "added_cations_1e14_per_cm2": {"Li": 5.44, "V": 1.81}, "method": "Learned potentials made this structure. NEP89 quenched the two films, and PET-MAD relaxed them, and then, with every mass set to 25 u, melted the middle of the stack at 5000 K, held it at 3200 K for 4.5 ps, cooled it to 1400 K in 9 ps and then to 100 K, and relaxed it. r²SCAN at 500 eV (PAW, Γ point, dipole correction) then relaxed it for up to 12 steps, towards 0.12 eV/Å. Atoms tagged 0 stayed where the potentials put them, and those tagged 2 moved as one body. The undoped stacks' and crystalline oxides' values were calculated beforehand in the DFT code, with the same PAW files. A threshold shift is the vacuum step of a blank, which is the same stack with a layer of HfO₂, less this stack's.", "check_against_measurements": "This method missed its check: for six elements, differences between mean shifts were 0.32 V off, where 0.25 was allowed and predicting no change gives 0.44. That supports a large change's direction, and not its size. The other quantities are unchecked. No measured shift was compared for Li. No measured shift was compared for V.", "limits": "There is no silicon channel, gate metal or fixed charge, and the layer was put at the interface by hand. The potentials have no explicit long-range electrostatics. PET-MAD's energies favour large dipoles more than r²SCAN's do, so it probably exaggerates differences between layers. The slab's free faces can set its gap. The melt's height is fixed by an assumed volume for each oxide, which the added thickness mostly repeats.", "note": "This is one small glass. Its step scatters from glass to glass by 0.6 to 1.2 V, depending on the layer, so only the mean of many is a prediction. A state's shares are as the DFT code divides it among the atoms, and another division would give other shares.", "zero_of_the_shifts": "The blank only adds HfO₂ to HfO₂, which should shift nothing, yet its vacuum step lies 0.26 ± 0.05 V from that of the stack with no layer, for an unknown cause. So the zero of these shifts is unsure by about that much, and those from the blank were mostly more negative than the measured ones.", "threshold_shift_of_all_cells_V": {"mean": -0.813, "standard_error": 0.087, "cells": 126, "mean_from_the_stack_with_no_layer": -0.547}, "r2SCAN": {"vacuum_step_hafnia_less_silica_eV": -1.363, "slab_gap_eV": 2.113, "highest_filled_state_shares": {"O": 0.92, "Si": 0.03, "Hf": 0.03, "Li": 0.02, "V": 0.0}, "lowest_empty_state_shares": {"O": 0.27, "Si": 0.01, "Hf": 0.01, "Li": 0.0, "V": 0.71}, "threshold_shift_V": 0.134, "largest_force_left_eV_per_angstrom": 0.101, "dopants": {"Li": {"effective_coordination_number": 3.07, "oxygen_bond_angstrom": 1.973, "share_of_its_oxygens_on_Si": 0.29, "share_of_its_oxygens_on_Hf": 0.71}, "V": {"effective_coordination_number": 4.09, "oxygen_bond_angstrom": 1.737, "share_of_its_oxygens_on_Si": 0.38, "share_of_its_oxygens_on_Hf": 0.38}}, "Si_O_Si_bridges": 44, "oxygens_on_one_Si": 8, "O_O_bonds": 0}, "structure_from_the_learned_potentials": {"cell_angstrom": [10.5, 10.5, 28.0], "elements": "O Si O O Si Si O O O O O Si O Si O Si O O Si O O O O Si Si O Si O Si O Si O O O Si Si O O Si O O O Si O Si O Si Si Si O O O Si Si O O O Si O O O O O O O Si O O O O O O O O O Hf Hf O O O O O O O O Hf O O O O O O O Hf O O O O O O Hf Hf O O O O Hf O Hf Hf O O O Hf Hf O O O O Hf O O O Hf O Hf O O O Hf Hf Hf O Hf O Hf O Hf Hf Hf Hf O O Hf O O O Li V V Li Li O O Li O O Li Li O", "tags": "1000001100100110001011011011110010101011100100010011000011100010000010102122111222221221122212122111122111111221111212211121222222222211112211111111111111111111", "positions_angstrom": [[8.3, 9.424, 9.597], [5.124, 1.172, 6.187], [5.323, 3.706, 8.525], [8.865, 1.651, 5.89], [7.66, 2.62, 6.408], [10.136, 1.412, 6.86], [8.722, 0.335, 12.724], [3.884, 0.517, 10.36], [8.237, 4.099, 6.156], [4.528, 6.225, 8.531], [2.931, 4.138, 15.292], [8.641, 9.618, 8.016], [7.549, 8.554, 5.165], [5.369, 2.151, 14.022], [1.676, 5.851, 11.047], [0.167, 6.698, 8.551], [8.772, 8.165, 7.314], [3.753, 8.69, 8.992], [2.969, 10.054, 9.397], [9.89, 0.076, 7.738], [9.947, 2.734, 12.528], [2.634, 3.882, 12.331], [0.75, 8.021, 7.754], [0.295, 6.598, 11.43], [1.545, 9.41, 11.923], [2.434, 0.303, 8.05], [7.156, 8.784, 10.571], [7.776, 8.105, 11.901], [2.129, 4.314, 10.826], [3.43, 4.317, 9.933], [5.025, 7.752, 8.575], [9.002, 6.321, 5.346], [6.152, 1.81, 10.245], [10.246, 2.674, 7.888], [9.92, 1.168, 12.002], [6.013, 2.256, 8.721], [0.652, 7.992, 12.221], [3.163, 4.462, 7.127], [10.177, 2.762, 9.574], [9.144, 3.841, 10.248], [6.11, 9.868, 11.2], [3.552, 1.296, 5.806], [1.809, 5.321, 6.825], [2.878, 9.243, 12.77], [9.44, 5.14, 6.374], [1.423, 5.681, 8.378], [2.34, 0.419, 6.44], [9.085, 4.051, 11.901], [8.935, 7.883, 5.706], [7.305, 10.165, 7.292], [1.73, 9.544, 10.311], [0.732, 0.251, 12.397], [4.047, 4.688, 8.519], [1.264, 8.144, 6.205], [5.156, 1.198, 7.824], [0.493, 4.634, 6.105], [6.212, 7.809, 9.679], [5.301, 0.757, 11.131], [9.883, 1.342, 10.351], [9.471, 5.82, 7.852], [0.996, 1.225, 6.035], [10.416, 8.448, 5.302], [9.896, 5.499, 12.211], [2.024, 6.709, 5.959], [6.22, 2.295, 5.696], [6.49, 9.203, 6.244], [7.465, 2.416, 8.012], [5.609, 8.139, 7.099], [10.159, 7.063, 10.016], [2.268, 9.375, 5.918], [1.128, 3.272, 10.132], [5.518, 10.246, 5.509], [4.446, 5.074, 22.785], [2.437, 0.162, 18.11], [6.93, 10.322, 21.018], [8.405, 3.323, 22.404], [9.787, 6.83, 18.641], [5.671, 8.623, 19.146], [0.109, 3.296, 17.106], [1.68, 3.32, 21.019], [4.448, 8.572, 22.782], [6.928, 3.324, 21.022], [9.653, 3.331, 20.817], [4.448, 1.573, 22.782], [2.097, 5.992, 13.994], [5.816, 5.074, 21.312], [4.406, 10.325, 20.825], [4.178, 1.482, 14.986], [7.072, 8.971, 15.095], [1.681, 6.82, 21.021], [2.006, 1.568, 22.832], [9.7, 1.575, 22.771], [0.111, 1.753, 19.212], [0.567, 5.07, 21.304], [9.717, 8.109, 14.43], [7.26, 8.574, 22.833], [2.005, 5.067, 22.834], [3.247, 5.251, 18.359], [8.442, 8.091, 17.99], [7.359, 4.906, 15.309], [4.292, 10.155, 18.709], [0.57, 8.569, 21.302], [4.402, 6.825, 20.826], [5.304, 3.423, 16.997], [3.285, 8.283, 18.271], [2.802, 2.614, 17.554], [6.844, 4.897, 17.084], [5.228, 1.322, 12.639], [6.856, 8.82, 17.068], [0.571, 1.569, 21.301], [7.261, 1.572, 22.832], [1.662, 1.702, 15.416], [0.064, 10.261, 17.084], [0.908, 7.317, 14.921], [4.276, 3.552, 18.715], [2.006, 8.571, 22.832], [6.681, 1.903, 14.954], [6.93, 6.822, 21.022], [1.683, 10.32, 21.016], [0.931, 1.468, 17.449], [5.877, 6.804, 17.161], [5.682, 5.001, 19.19], [9.699, 5.075, 22.778], [9.488, 3.528, 18.681], [9.701, 8.571, 22.773], [8.406, 6.821, 22.406], [4.401, 3.328, 20.827], [9.653, 6.824, 20.817], [7.259, 5.072, 22.835], [3.151, 3.319, 22.411], [8.407, 10.321, 22.402], [5.818, 1.572, 21.31], [9.656, 10.323, 20.817], [3.153, 10.319, 22.408], [0.469, 8.429, 19.192], [8.286, 9.074, 13.57], [5.272, 1.564, 18.983], [4.54, 6.774, 18.683], [3.152, 6.819, 22.411], [5.819, 8.573, 21.31], [6.48, 1.538, 17.03], [8.482, 5.326, 18.218], [0.594, 6.944, 16.909], [1.482, 8.908, 17.513], [7.697, 4.059, 12.617], [5.25, 10.266, 16.985], [7.755, 2.936, 17.748], [9.224, 10.035, 18.65], [3.42, 4.876, 13.541], [3.031, 2.56, 15.792], [1.515, 4.872, 17.656], [7.99, 3.383, 14.392], [4.446, 6.022, 12.961], [7.717, 0.12, 17.555], [4.013, 7.835, 12.588], [4.957, 3.701, 13.804], [0.344, 5.068, 19.196], [2.836, 10.186, 14.416], [6.46, 5.027, 13.584], [2.011, 8.771, 15.52]]}, "structure_after_r2SCAN": {"cell_angstrom": [10.5, 10.5, 28.0], "elements": "O Si O O Si Si O O O O O Si O Si O Si O O Si O O O O Si Si O Si O Si O Si O O O Si Si O O Si O O O Si O Si O Si Si Si O O O Si Si O O O Si O O O O O O O Si O O O O O O O O O Hf Hf O O O O O O O O Hf O O O O O O O Hf O O O O O O Hf Hf O O O O Hf O Hf Hf O O O Hf Hf O O O O Hf O O O Hf O Hf O O O Hf Hf Hf O Hf O Hf O Hf Hf Hf Hf O O Hf O O O Li V V Li Li O O Li O O Li Li O", "tags": "1000001100100110001011011011110010101011100100010011000011100010000010102122111222221221122212122111122111111221111212211121222222222211112211111111111111111111", "positions_angstrom": [[8.287, 9.45, 9.595], [5.124, 1.172, 6.187], [5.323, 3.706, 8.525], [8.865, 1.651, 5.89], [7.66, 2.62, 6.408], [10.136, 1.412, 6.86], [8.56, 0.431, 12.646], [3.842, 0.498, 10.324], [8.237, 4.099, 6.156], [4.528, 6.225, 8.531], [2.622, 4.282, 15.158], [8.641, 9.618, 8.016], [7.549, 8.554, 5.165], [5.068, 2.209, 13.925], [1.628, 5.891, 10.969], [0.167, 6.698, 8.551], [8.772, 8.165, 7.314], [3.753, 8.69, 8.992], [2.931, 10.025, 9.387], [9.89, 0.076, 7.738], [9.868, 2.772, 12.474], [2.466, 3.921, 12.291], [0.75, 8.021, 7.754], [0.256, 6.622, 11.4], [1.464, 9.451, 11.902], [2.434, 0.303, 8.05], [7.13, 8.804, 10.539], [7.727, 8.084, 11.847], [2.069, 4.345, 10.767], [3.405, 4.318, 9.923], [5.025, 7.752, 8.575], [9.002, 6.321, 5.346], [6.123, 1.8, 10.242], [10.246, 2.674, 7.888], [9.804, 1.209, 11.957], [6.013, 2.256, 8.721], [0.598, 8.004, 12.238], [3.163, 4.462, 7.127], [10.126, 2.795, 9.554], [9.107, 3.898, 10.207], [6.098, 9.888, 11.217], [3.552, 1.296, 5.806], [1.809, 5.321, 6.825], [2.798, 9.361, 12.747], [9.44, 5.14, 6.374], [1.423, 5.681, 8.378], [2.34, 0.419, 6.44], [9.02, 4.092, 11.862], [8.935, 7.883, 5.706], [7.305, 10.165, 7.292], [1.676, 9.526, 10.289], [0.592, 0.259, 12.34], [4.047, 4.688, 8.519], [1.264, 8.144, 6.205], [5.156, 1.198, 7.824], [0.493, 4.634, 6.105], [6.209, 7.823, 9.658], [5.239, 0.752, 11.099], [9.794, 1.38, 10.31], [9.471, 5.82, 7.852], [0.996, 1.225, 6.035], [10.416, 8.448, 5.302], [9.857, 5.53, 12.192], [2.024, 6.709, 5.959], [6.22, 2.295, 5.696], [6.49, 9.203, 6.244], [7.465, 2.416, 8.012], [5.609, 8.139, 7.099], [10.12, 7.104, 9.995], [2.268, 9.375, 5.918], [1.085, 3.292, 10.081], [5.518, 10.246, 5.509], [3.869, 5.171, 22.496], [1.901, 0.266, 17.736], [6.353, 10.42, 20.728], [7.828, 3.42, 22.115], [9.263, 6.901, 18.344], [5.106, 8.7, 18.864], [-0.508, 3.377, 16.758], [1.104, 3.417, 20.729], [3.871, 8.669, 22.492], [6.35, 3.421, 20.732], [9.076, 3.429, 20.528], [3.872, 1.67, 22.493], [1.885, 6.098, 13.826], [5.238, 5.171, 21.023], [3.829, 10.422, 20.536], [3.825, 1.572, 14.842], [6.579, 9.018, 14.854], [1.104, 6.917, 20.732], [1.429, 1.665, 22.543], [9.123, 1.672, 22.481], [-0.373, 1.867, 18.897], [-0.01, 5.168, 21.014], [9.334, 8.195, 14.277], [6.683, 8.671, 22.544], [1.428, 5.165, 22.544], [2.685, 5.345, 18.079], [7.907, 8.128, 17.663], [6.948, 4.997, 15.147], [3.712, 10.23, 18.429], [-0.007, 8.666, 21.012], [3.825, 6.922, 20.537], [4.751, 3.498, 16.749], [2.685, 8.384, 18.067], [2.242, 2.731, 17.334], [6.305, 4.988, 16.873], [5.045, 1.329, 12.578], [6.297, 8.865, 16.816], [-0.006, 1.666, 21.011], [6.684, 1.669, 22.542], [1.283, 1.882, 15.128], [-0.492, 10.375, 16.742], [0.533, 7.358, 14.668], [3.716, 3.658, 18.457], [1.429, 8.668, 22.543], [6.363, 1.968, 14.867], [6.352, 6.92, 20.733], [1.106, 10.418, 20.726], [0.38, 1.586, 17.092], [5.295, 6.881, 16.883], [5.11, 5.115, 18.917], [9.122, 5.172, 22.488], [8.954, 3.614, 18.405], [9.124, 8.669, 22.484], [7.829, 6.918, 22.116], [3.824, 3.426, 20.538], [9.076, 6.921, 20.527], [6.682, 5.17, 22.546], [2.574, 3.416, 22.122], [7.83, 10.419, 22.113], [5.241, 1.67, 21.021], [9.079, 10.421, 20.527], [2.576, 10.416, 22.119], [-0.13, 8.558, 18.895], [7.949, 9.205, 13.466], [4.703, 1.646, 18.731], [3.952, 6.869, 18.402], [2.576, 6.916, 22.122], [5.242, 8.671, 21.021], [5.964, 1.594, 16.883], [7.921, 5.409, 18.019], [0.11, 6.998, 16.646], [0.914, 9.021, 17.23], [7.616, 4.125, 12.547], [4.702, 10.32, 16.729], [7.176, 3.025, 17.603], [8.704, 10.055, 18.364], [3.221, 4.992, 13.461], [2.659, 2.684, 15.609], [0.943, 5.006, 17.335], [7.713, 3.469, 14.345], [4.299, 6.122, 12.931], [7.16, 0.156, 17.382], [3.972, 7.986, 12.86], [4.708, 3.755, 13.669], [-0.189, 5.148, 18.902], [2.622, 10.279, 14.384], [6.226, 5.081, 13.343], [1.567, 8.836, 15.284]]}, "run_times": ["melt and quench of 2 cells with the learned potential PET-MAD, 64 runs (160 atoms): 2,052 to 5,844 s each on 4 vCPUs (AMD EPYC, Intel Xeon).", "r²SCAN relaxation, 127 runs (160 atoms): 99 to 671 s each on 16 vCPUs (AMD EPYC, Intel Xeon).", "HSE06 single point, 4 runs (160 atoms): 463 to 882 s each on 16 vCPUs (AMD EPYC, Intel Xeon)."]}